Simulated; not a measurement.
{"material": "Ti₃Ir on SiGe(110)", "family": "metallic compounds on silicon and germanium", "design": {"semiconductor": "SiGe", "face": "(110)", "contact": "Ti3Ir"}, "name": "Ti₃Ir on SiGe(110)", "semiconductor": "SiGe", "semiconductor_face": "(110)", "contact": "Ti3Ir", "contact_structure": "relaxed from COD 1537950", "contact_space_group": "Pm-3n", "spin": "none, so any magnetic order is left out", "terminating_element": null, "segregated_element": null, "method": "Periodic cells of alternating semiconductor and contact, each with two interfaces and its own orientation of the contact, which takes the strain. The learned potential PET-MAD chose each cell's endings and arrangement. Our DFT code then relaxed all but the semiconductor's middle in r²SCAN (PAW, 480 eV). A barrier joins r²SCAN's Fermi level to the bulk's HSE06 band edges through the electrostatic potential in that middle, with spin–orbit coupling in the valence edge. It and the interface energy are means of the cell's two interfaces. The interface energy is against the bulk semiconductor and the strained contact, whose strain energy is the learned potential's, at the chemical potentials given, which are in the middle of any range that is left free, and against the pure element for any added atoms. That with no reservoir has each cell at the potentials that favour it least, of those that the two crystals allow. A relaxation has settled once its forces are under 0.12 eV/Å and the next step promises under 0.03 eV, or once they are under 0.35 eV/Å and two steps have gained under 0.03 eV.", "check_against_measurements": {"summary": "This method failed its comparison with measurements on such contacts. Against published barriers of 12 compound contacts on Si and Ge, half of them sputtered nitrides and most with one reading, it was 0.30 eV off (root mean square). The difference between two contacts was 0.36 eV off, which is worse than the 0.26 eV of predicting none, and had the right sign in only 7 of 18 pairs that differ by 0.2 eV or more. Three of the nitrides, including the worst miss, had an amorphous layer at the interface, which the calculation lacks, but it fails without them too. SiGe and interface energies are unchecked. So these values are this method's, and aren't known to be a real contact's.", "properties": {}}, "notes": ["every interface is clean and at 0 K; the search lets the outer 3 to 4 Å of each crystal mix, which for a reactive metal can take up most or all of the contact, as that may be only 11 Å thick", "the search is short and can miss the lowest arrangement, and the barriers have no image lowering or band bending", "the k-mesh is shifted to leave out the zone's centre, so states at a band's very edge aren't sampled; a negative barrier means that the Fermi level lies in the band, and its size is rough", "VASP supplied the band edges' small steps from the k-mesh to the true extrema, and the spin–orbit shift", "SiGe is an ordered crystal, which stands for the alloy with equal parts"], "caution": "Some of these results are doubtful; see the notes after them.", "electron_barrier_eV": 0.59, "hole_barrier_eV": 0.45, "hse06_band_gap_eV": 1.03, "interface_energy_J_per_m2": -0.03, "interface_energy_with_no_reservoir_J_per_m2": 0.12, "values_are": "means over the cells", "cells_without_a_result": 0, "barrier_standard_error_eV": 0.14, "barrier_standard_error_is": "from the 0.14 eV by which such a contact's cells usually scatter", "chemical_potentials_against_the_elements_eV": {"Si": 0.01, "Ge": 0.01, "Ti": -0.41, "Ir": -1.25}, "cells": [{"contact_face": "(110)", "contact_strains_percent": [-3.9, -3.9], "area_angstrom2": 65.2, "formula": "Ge39Ir15Si40Ti42", "electron_barrier_eV": 0.59, "hole_barrier_eV": 0.45, "interface_energy_J_per_m2": -0.03, "rough_electron_barriers_at_the_semiconductors_upper_and_lower_faces_from_the_field_in_its_middle_eV": [0.46, 0.72], "k_mesh": [4, 4, 1], "largest_force_eV_per_angstrom": 0.053, "relaxation_settled": true, "thickest_mixed_layer_angstrom": 2.0, "contact_atoms": 57, "contact_atoms_over_3.6_angstrom_from_the_semiconductors": 27, "structure_from_the_learned_potential": {"lattice_angstrom": [[3.921, 5.545, 0.0], [-7.841, 5.545, 0.0], [1.328, -1.478, 38.014]], "species": ["Ti", "Ti", "Ti", "Ti", "Ti", "Ti", "Ti", "Ti", "Si", "Ir", "Ir", "Ir", "Si", "Ti", "Ti", "Si", "Ge", "Ti", "Ge", "Ge", "Ge", "Ge", "Si", "Si", "Si", "Ge", "Si", "Si", "Ge", "Ge", "Ge", "Si", "Si", "Si", "Si", "Ge", "Ge", "Ge", "Si", "Si", "Si", "Ge", "Ge", "Ge", "Si", "Si", "Si", "Ge", "Ge", "Ge", "Si", "Si", "Si", "Ge", "Ge", "Ge", "Si", "Si", "Si", "Ge", "Ge", "Ge", "Si", "Si", "Si", "Ge", "Ge", "Ge", "Si", "Si", "Si", "Ge", "Ge", "Ge", "Si", "Si", "Ge", "Si", "Ge", "Ge", "Ge", "Ge", "Si", "Ge", "Si", "Si", "Ge", "Si", "Ti", "Ge", "Si", "Ti", "Si", "Ti", "Ge", "Si", "Ir", "Ir", "Ir", "Ir", "Ti", "Ti", "Ti", "Ti", "Ti", "Ti", "Ti", "Ti", "Ti", "Ti", "Ti", "Ti", "Ir", "Ir", "Ir", "Ir", "Ti", "Ti", "Ti", "Ti", "Ti", "Ti", "Ti", "Ti", "Ti", "Ti", "Ti", "Ti", "Ir", "Ir", "Ir", "Ir", "Ti", "Ti", "Ti", "Ti"], "cartesian_positions_angstrom": [[-5.033, 4.343, -15.247], [-7.015, 5.758, -15.216], [-3.117, 2.944, -15.179], [-1.112, 1.565, -15.152], [-2.666, 5.794, -14.309], [0.32, 5.733, -14.227], [1.351, 2.932, -14.187], [-3.475, 8.661, -13.948], [-5.064, 6.396, -13.601], [-1.132, 3.667, -13.477], [2.662, 5.133, -13.417], [-1.038, 7.716, -13.333], [-2.348, 1.801, -12.6], [-3.605, 4.251, -12.425], [0.345, 1.28, -12.212], [-1.358, 5.641, -12.052], [0.816, 4.011, -11.773], [-3.636, 6.963, -11.562], [-4.198, 9.551, -11.449], [-1.727, 8.806, -11.178], [-5.866, 7.045, -9.992], [-1.968, 1.46, -9.994], [-4.247, 5.134, -9.976], [0.078, 5.522, -9.887], [-0.0, 0.06, -9.721], [-1.994, 6.834, -9.562], [-1.963, 2.782, -7.96], [-5.862, 8.297, -7.928], [0.021, 4.141, -7.908], [-3.926, 4.14, -7.823], [-3.909, 9.706, -7.788], [-1.954, 8.314, -7.699], [-3.926, 5.55, -5.885], [-7.851, 5.568, -5.864], [0.016, 5.522, -5.916], [-1.952, 6.893, -5.815], [-5.88, 6.949, -5.916], [1.956, 6.957, -5.935], [-1.96, 8.317, -3.921], [-5.881, 8.317, -3.921], [-1.96, 2.772, -3.921], [-3.921, 4.158, -3.921], [-3.921, 9.703, -3.921], [0.0, 4.158, -3.921], [-3.921, 5.545, -1.96], [0.0, 0.0, -1.96], [0.0, 5.545, -1.96], [-1.96, 6.931, -1.96], [-5.881, 6.931, -1.96], [1.96, 6.931, -1.96], [-1.96, 8.317, 0.0], [-5.881, 8.317, 0.0], [-1.96, 2.772, 0.0], [-3.921, 4.158, 0.0], [-3.921, 9.703, 0.0], [0.0, 4.158, 0.0], [-3.921, 5.545, 1.96], [-7.841, 5.545, 1.96], [0.0, 5.545, 1.96], [-1.96, 6.931, 1.96], [-5.881, 6.931, 1.96], [1.96, 6.931, 1.96], [-1.96, 8.317, 3.921], [1.96, 2.772, 3.921], [-1.96, 2.772, 3.921], [-3.921, 4.158, 3.921], [-3.921, 9.703, 3.921], [0.0, 4.158, 3.921], [-3.937, 5.508, 5.924], [-7.837, 5.543, 5.923], [0.006, 5.532, 5.896], [-1.974, 6.89, 5.815], [-5.869, 6.938, 5.916], [1.962, 6.923, 5.863], [-1.984, 8.334, 7.7], [-1.963, 2.767, 7.808], [0.005, 4.126, 7.86], [-5.877, 8.311, 7.906], [-3.937, 4.144, 7.93], [-3.935, 9.74, 7.944], [-1.996, 6.771, 9.45], [-1.866, 1.322, 9.713], [0.071, 5.481, 9.843], [-5.857, 6.994, 9.921], [-4.014, 5.378, 10.057], [-7.728, 5.412, 10.1], [-2.142, 8.603, 11.128], [-2.284, 3.1, 11.304], [-1.852, 5.691, 11.724], [0.238, 4.241, 12.052], [-5.785, 8.229, 12.128], [-0.383, 1.329, 12.243], [-3.763, 6.961, 12.446], [-4.269, 4.274, 12.521], [-3.144, 10.156, 12.994], [0.74, 7.278, 13.012], [2.187, 4.948, 13.601], [-1.749, 7.735, 13.632], [-1.707, 3.589, 13.675], [-5.668, 6.415, 13.811], [-0.284, 5.604, 14.475], [0.656, 2.853, 14.528], [-4.235, 8.49, 14.58], [-3.193, 5.633, 14.603], [-1.782, 1.449, 15.387], [-3.715, 2.871, 15.397], [-5.672, 4.278, 15.46], [-7.66, 5.676, 15.503], [-1.258, 4.261, 16.427], [-5.183, 7.06, 16.462], [1.641, 4.251, 16.416], [-2.245, 7.021, 16.404], [0.187, 2.184, 17.302], [-3.716, 4.948, 17.306], [0.197, 6.333, 17.285], [-3.725, 9.115, 17.309], [-2.282, 2.837, 18.191], [-6.189, 5.618, 18.211], [2.656, 5.666, 18.208], [-1.262, 8.431, 18.183], [-5.682, 8.42, 19.158], [-1.767, 5.644, 19.147], [0.184, 4.251, 19.145], [-3.718, 7.037, 19.162], [0.702, 7.037, 20.078], [-3.226, 9.828, 20.088], [-0.316, 1.455, 20.091], [-4.23, 4.232, 20.075], [2.152, 4.941, 20.997], [-1.764, 7.734, 21.0], [-1.775, 3.571, 20.974], [-5.671, 6.333, 20.994], [-0.325, 5.632, 21.889], [-4.233, 8.388, 21.903], [0.69, 2.869, 21.841], [-3.199, 5.718, 21.932]]}, "structure_relaxed_in_r2scan": {"lattice_angstrom": [[3.921, 5.545, 0.0], [-7.841, 5.545, 0.0], [1.332, -1.439, 38.022]], "species": ["Ti", "Ti", "Ti", "Ti", "Ti", "Ti", "Ti", "Ti", "Si", "Ir", "Ir", "Ir", "Si", "Ti", "Ti", "Si", "Ge", "Ti", "Ge", "Ge", "Ge", "Ge", "Si", "Si", "Si", "Ge", "Si", "Si", "Ge", "Ge", "Ge", "Si", "Si", "Si", "Si", "Ge", "Ge", "Ge", "Si", "Si", "Si", "Ge", "Ge", "Ge", "Si", "Si", "Si", "Ge", "Ge", "Ge", "Si", "Si", "Si", "Ge", "Ge", "Ge", "Si", "Si", "Si", "Ge", "Ge", "Ge", "Si", "Si", "Si", "Ge", "Ge", "Ge", "Si", "Si", "Si", "Ge", "Ge", "Ge", "Si", "Si", "Ge", "Si", "Ge", "Ge", "Ge", "Ge", "Si", "Ge", "Si", "Si", "Ge", "Si", "Ti", "Ge", "Si", "Ti", "Si", "Ti", "Ge", "Si", "Ir", "Ir", "Ir", "Ir", "Ti", "Ti", "Ti", "Ti", "Ti", "Ti", "Ti", "Ti", "Ti", "Ti", "Ti", "Ti", "Ir", "Ir", "Ir", "Ir", "Ti", "Ti", "Ti", "Ti", "Ti", "Ti", "Ti", "Ti", "Ti", "Ti", "Ti", "Ti", "Ir", "Ir", "Ir", "Ir", "Ti", "Ti", "Ti", "Ti"], "cartesian_positions_angstrom": [[-5.06, 4.289, -15.268], [-7.034, 5.73, -15.219], [-3.119, 2.912, -15.202], [-1.107, 1.536, -15.129], [-2.671, 5.708, -14.371], [0.294, 5.722, -14.206], [1.341, 2.915, -14.15], [-3.439, 8.655, -13.927], [-5.051, 6.378, -13.608], [-1.146, 3.636, -13.494], [2.613, 5.075, -13.379], [-1.074, 7.675, -13.322], [-2.353, 1.802, -12.586], [-3.686, 4.239, -12.435], [0.328, 1.307, -12.193], [-1.436, 5.593, -12.08], [0.744, 3.997, -11.729], [-3.64, 6.955, -11.558], [-4.166, 9.561, -11.4], [-1.721, 8.765, -11.129], [-5.83, 7.066, -9.967], [-1.982, 1.473, -10.008], [-4.258, 5.149, -9.964], [0.075, 5.507, -9.852], [0.01, 0.092, -9.694], [-1.989, 6.809, -9.539], [-1.951, 2.77, -7.948], [-5.86, 8.305, -7.893], [0.02, 4.14, -7.872], [-3.913, 4.136, -7.82], [-3.914, 9.72, -7.775], [-1.956, 8.321, -7.704], [-3.921, 5.55, -5.879], [-7.843, 5.572, -5.85], [0.015, 5.53, -5.9], [-1.953, 6.901, -5.813], [-5.872, 6.944, -5.898], [1.96, 6.955, -5.929], [-1.96, 8.317, -3.921], [-5.881, 8.317, -3.921], [-1.96, 2.772, -3.921], [-3.921, 4.158, -3.921], [-3.921, 9.703, -3.921], [0.0, 4.158, -3.921], [-3.921, 5.545, -1.96], [0.0, 0.0, -1.96], [0.0, 5.545, -1.96], [-1.96, 6.931, -1.96], [-5.881, 6.931, -1.96], [1.96, 6.931, -1.96], [-1.96, 8.317, 0.0], [-5.881, 8.317, 0.0], [-1.96, 2.772, 0.0], [-3.921, 4.158, 0.0], [-3.921, 9.703, 0.0], [0.0, 4.158, 0.0], [-3.921, 5.545, 1.96], [-7.841, 5.545, 1.96], [0.0, 5.545, 1.96], [-1.96, 6.931, 1.96], [-5.881, 6.931, 1.96], [1.96, 6.931, 1.96], [-1.96, 8.317, 3.921], [1.96, 2.772, 3.921], [-1.96, 2.772, 3.921], [-3.921, 4.158, 3.921], [-3.921, 9.703, 3.921], [0.0, 4.158, 3.921], [-3.938, 5.523, 5.904], [-7.846, 5.551, 5.914], [-0.002, 5.536, 5.89], [-1.979, 6.901, 5.813], [-5.875, 6.939, 5.904], [1.955, 6.93, 5.867], [-1.99, 8.36, 7.683], [-1.976, 2.767, 7.812], [-0.003, 4.122, 7.843], [-5.886, 8.306, 7.893], [-3.938, 4.164, 7.905], [-3.952, 9.748, 7.935], [-2.023, 6.763, 9.399], [-1.911, 1.321, 9.719], [0.031, 5.48, 9.808], [-5.871, 7.02, 9.924], [-4.026, 5.38, 10.022], [-7.746, 5.436, 10.075], [-2.102, 8.539, 11.137], [-2.237, 3.116, 11.288], [-1.873, 5.681, 11.687], [0.198, 4.199, 12.035], [-5.771, 8.248, 12.131], [-0.379, 1.35, 12.228], [-3.734, 6.989, 12.46], [-4.259, 4.27, 12.463], [-3.142, 10.19, 12.946], [0.835, 7.345, 13.079], [2.147, 4.942, 13.569], [-1.674, 7.694, 13.636], [-1.678, 3.643, 13.687], [-5.646, 6.417, 13.759], [-0.263, 5.647, 14.466], [0.663, 2.827, 14.498], [-4.218, 8.51, 14.536], [-3.182, 5.587, 14.577], [-1.751, 1.435, 15.423], [-3.695, 2.863, 15.484], [-5.685, 4.259, 15.435], [-7.668, 5.646, 15.525], [-1.218, 4.269, 16.403], [-5.16, 7.049, 16.392], [1.628, 4.187, 16.407], [-2.258, 6.995, 16.415], [0.191, 2.16, 17.312], [-3.726, 4.939, 17.3], [0.199, 6.317, 17.291], [-3.73, 9.107, 17.306], [-2.296, 2.826, 18.194], [-6.203, 5.609, 18.202], [2.646, 5.649, 18.198], [-1.273, 8.437, 18.195], [-5.69, 8.395, 19.176], [-1.765, 5.634, 19.139], [0.162, 4.221, 19.148], [-3.704, 7.041, 19.154], [0.692, 7.021, 20.095], [-3.223, 9.841, 20.13], [-0.34, 1.434, 20.126], [-4.229, 4.245, 20.092], [2.145, 4.918, 21.004], [-1.754, 7.751, 21.019], [-1.787, 3.558, 20.972], [-5.664, 6.332, 21.016], [-0.325, 5.602, 21.905], [-4.238, 8.394, 21.955], [0.707, 2.875, 21.882], [-3.173, 5.777, 21.904]]}}], "notes_on_the_results": {"notes": ["in its cell the two crystals have mixed, so the interface isn't abrupt: the barrier there is that of the mixed layer found, and not of the contact's own crystal and face, and the interface energy includes the heat of that reaction, as far as this thin cell and short search let it go", "the search could add or remove atoms at the chemical potentials given, as if from a reservoir, and the interface energy includes what that gained; had the two crystals been their only source, with pure elements left over, the same cells would give 0.12 J/m², or less if those elements reacted in turn"]}, "run_times": ["structure search with the learned potential PET-MAD (136 atoms): 1,164 s on 16 vCPUs (AMD EPYC).", "r²SCAN relaxation in our DFT code (136 atoms): 180 s on 16 vCPUs (AMD EPYC).", "r²SCAN single point in our DFT code (136 atoms): 844 s on 16 vCPUs (AMD EPYC)."]}